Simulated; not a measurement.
{"formula": "BaLaCuSe3", "space_group": "Cmcm", "property": "large polarons", "method": {"name": "r²SCAN+rVV10, by Fröhlich's model and Feynman's solution of it, from the band masses, the Born charges and the vibrations at Γ, with the response to a field in r²SCAN", "program": "dft", "known_error": "In our tests on six simple semiconductors and halides, the electrons' coupling lay within 20% of the value that follows from measurements in five (listed by Devreese, arXiv:cond-mat/0004497) and was half of it in CuCl (whose measured phonon we took from memory), and holes, edges of d or f bands and compounds of Pb, Bi or Po weren't tested."}, "notes": ["Spin–orbit coupling is left out. Where an edge is made of the levels of Se, other than s levels, it can change that carrier's mass severalfold, and the other values change with the mass.", "Masses are in electron masses, at the polar phonons' energy from each band edge, and α is the Fröhlich coupling. The model leaves out short-range forces, which can trap a carrier whatever its α.", "Here k is in the reciprocal vectors of the cell that is given.", "The remaining notes are on the crystal's structure and ground state.", "r²SCAN+rVV10 puts Cu's and Ag's filled d levels too high, so such a compound's gap is typically 0.6 to 1.1 eV too narrow, and can close."], "caution": "Some of these results are doubtful; see the notes after them.", "structure": {"cell": {"a": 4.277, "b": 13.887, "c": 11.127}, "sites": [["Ba", "4c", 0, 0.2545, 0.25], ["La", "4a", 0, 0, 0], ["Cu", "4c", 0, 0.5333, 0.25], ["Se", "4c", 0, 0.9312, 0.25], ["Se", "8f", 0, 0.3606, 0.5731]], "relaxed_in": "r²SCAN+rVV10", "starting_structure": "a calculated one from the Open Quantum Materials Database"}, "values": {"electron_frohlich_coupling": 1.67, "electron_polaron_binding_meV": 37, "electron_polaron_mass_m_e": 0.87, "hole_frohlich_coupling": 1.88, "hole_polaron_binding_meV": 41, "hole_polaron_mass_m_e": 1.1, "mean_longitudinal_polar_phonon_meV": 21}, "ground_state": {"method": "r²SCAN+rVV10", "program": "dft", "energy_above_hull_meV_per_atom": 0, "magnetic_order": "none"}, "notes_on_the_results": {"notes": ["ε∞ is 6.59 and ε₀ is 13.9, and 1/ε∞ − 1/ε₀, as a mean over directions, is 0.0800. The longitudinal polar modes that screen most lie between 12 and 27 meV.", "Electrons, at the zone-boundary point k = (0, 1, 0): the conductivity mass is 0.63, and α uses ⟨√m⟩² = 0.66. Summed over the polar modes, α is 1.67, and with a mean phonon of 21 meV the length √(ħ/2mω) is 16.4 Å. The polaron is bound by 36.5 meV, and its mass is 0.87.", "Holes, at Γ: the conductivity mass is 0.71, and α uses ⟨√m⟩² = 0.83. Summed over the polar modes, α is 1.88, and with a mean phonon of 21 meV the length √(ħ/2mω) is 14.7 Å. The polaron is bound by 41.0 meV, and its mass is 1.1. With the band's anisotropy, the coupling is taken to add to the polaron's mass as α = 2.29 would in a round band. By direction and band, the masses run from about 0.31 to 1.5 or more, so one mass stands for them only roughly.", "With so narrow a calculated gap, ε∞ and a light band's mass can be far off, and the polarons' values with them."]}, "run_times": {"this_property": ["r²SCAN+rVV10 finite-difference Γ-point phonons with their ground state (12 atoms, 81 k-points): 2.9 min on 16 vCPUs (Intel Xeon).", "r²SCAN DFPT permittivity and Born charges with their ground state (12 atoms, 81 k-points, further k-points of its own for the field's response): 43 s on 16 vCPUs (AMD EPYC).", "r²SCAN+rVV10 single point with band energies, 2 runs (12 atoms, 40 k-points, bands at 56 k-points): 16 s each on 16 vCPUs (Intel Xeon).", "Together these used 66 vCPU-minutes."]}}